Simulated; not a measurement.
{"formula": "V6GeSb", "space_group": "Pm-3", "property": "surface energy and work function", "of": {"face": "(1 0 0)", "terminations": ["half a plane of V, with V2Ge at 1.16 Å beneath it as cut", "half a plane of V, with V2Sb at 1.25 Å beneath it as cut"]}, "method": {"name": "r²SCAN on a slab", "program": "dft", "known_error": "In our r²SCAN tests, work functions were 0.2 eV too low on average and up to 0.7 (37 faces of 16 crystals), and five elements' mean surface energies within 21% of measurement; compounds' are untested."}, "notes": ["The surface stress is rough: in our test on one face of a metal, it went from 0.8 to 1.9 N/m with the mesh and the thickness.", "The cut leaves half of one plane on each side, and a face that ends in a whole plane can have very different values.", "The cut breaks 38.6 V–V (2.32 to 2.96 Å), 12.9 V–Ge (2.68 Å) and 12.9 V–Sb (2.72 Å) bonds per nm², for the two new faces together.", "The slab's two sides differ, so its energy and stress are their means, and any pair of numbers is in the order of the terminations.", "The slab is bare and stoichiometric. A learned potential (PET-OMat) chose its cut and starting positions, from which r²SCAN relaxed it, with its middle held. A reconstruction may have been missed, and no other thickness was tried.", "The values leave out spin–orbit coupling."], "values": {"mean_surface_energy_J_per_m2": 2.29, "work_function_eV": [3.96, 3.89], "mean_tensile_surface_stress_averaged_over_directions_N_per_m": 2.8, "outer_atoms_move_out_from_slab_middle_A": [{"V": -0.11}, {"V": -0.39}]}, "structure": {"cell": {"a": 4.826}, "sites": [["V", "6f", 0.2405, 0, 0.5], ["Ge", "1a", 0, 0, 0], ["Sb", "1b", 0.5, 0.5, 0.5]], "relaxed_in": "r²SCAN", "starting_structure": "a calculated one, made by putting other elements into a structure from the Materials Project or the Crystallography Open Database and relaxing it with the learned potential PET-OMat", "slab": {"atoms": 48, "thickness_A": 14.5, "surface_cell": {"a": 6.82, "b": 6.82, "gamma": 90.0}}}, "ground_state": {"method": "r²SCAN", "program": "dft", "energy_above_hull_meV_per_atom": 16, "magnetic_order": "none"}, "notes_on_the_results": {"notes": ["Another cut of this face gives 2.22 J/m², as the mean of its two sides."]}, "run_times": {"this_property": ["The learned potential PET-OMat, first guess at the structure, which DFT may not use (8 atoms): 10 s on 4 vCPUs (Intel Xeon).", "The learned potential PET-OMat, screening and relaxations of candidate slabs, 3 runs (at most 112 atoms): from 49 s (1 face) to 2.2 min (9 faces) on 16 vCPUs, summing to 3.9 min.", "r²SCAN relaxation in a fixed cell, 7 runs (cell with vacuum): from 36 s (32 atoms, 36 k-points, 5 steps) to 4.1 min (64 atoms, 24 k-points, 7 steps) on 16 vCPUs (AMD EPYC), summing to 14 min.", "r²SCAN single point, 11 runs: from 18 s (16 atoms, 896 k-points) to 1.8 min (64 atoms, 48 k-points, cell with vacuum) on 16 vCPUs, summing to 11 min.", "r²SCAN single point, 3 runs (8 atoms): from 38 s (1,536 k-points) to 72 s (1,824 k-points) on 4 vCPUs (Intel Xeon), summing to 2.7 min.", "Together these used 7.7 vCPU-hours.", "These runs were for 7 cuts of its faces together."]}}